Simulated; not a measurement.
{"formula": "AlN", "space_group": "F-43m", "property": "the optical frequencies, with the atoms that move in each", "method": {"name": "lattice dynamics at Γ, starting from the crystal as relaxed in B3LYP", "program": "our DFT code", "run_in": "B3LYP", "as_run": ["Our DFT code calculated the vibrations at Γ by perturbation theory in B3LYP, for the relaxed crystal."], "in_general": "The harmonic frequencies at the zone centre of the primitive cell are calculated in the ground state's own method and magnetic order, for a metal or an insulator. They leave out the longitudinal shift, anharmonicity and the rest of the zone, so they can't show that a crystal is stable. Against 15 or more crystals' measurements, r²SCAN's and HSE06's highest frequency was typically 2 or 3% off, more if soft. Our DFT code gives the force constants, or VASP the forces on displaced atoms, from which our own scripts take them. The scripts impose the crystal's symmetry and the acoustic sum rule, and find the modes."}, "notes": ["Our DFT code calculated the vibrations at Γ by perturbation theory in B3LYP, for the relaxed crystal."], "values": {"lowest_optical_vibration_at_Γ_in_cm⁻¹": 650, "highest_vibration_at_Γ_without_the_longitudinal_shift_in_cm⁻¹": 650}, "structure": {"cell": {"a": 4.385}, "sites": [["Al", "4a", 0, 0, 0], ["N", "4c", 0.25, 0.25, 0.25]], "relaxed_in": "B3LYP", "starting_structure": "a calculated one from the Materials Cloud three-dimensional crystals database, as copied in the data set Massive Atomic Diversity"}, "notes_on_the_results": {"notes": ["Optical vibrations at Γ in cm⁻¹: 650 (×3). Its kinetic energy is 66% N and 34% Al. In a polar crystal these are the transverse frequencies.", "Each element's frequency in cm⁻¹, if one of its atoms moved in every primitive cell, all in step, with the other atoms held, as a root mean square over sites and directions: Al 380 and N 528. That leaves out the forces between an atom and its own copies, the nearest 3.1 Å away, so an atom that moved alone could be far faster. The root mean square of all the frequencies at Γ, with the three acoustic ones as zero, is 460 cm⁻¹."]}, "run_times": {"this_calculation": ["Our DFT code, B3LYP DFPT Γ-point phonons with their ground state (2 atoms, 432 k-points): 24 s on 16 vCPUs (Intel Xeon)."]}}